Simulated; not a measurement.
{"formula": "Ni3S4", "space_group": "Fd-3m", "property": "relaxed structure and ground state", "method": {"name": "RPBE", "program": "dft", "in_general": "The crystal is relaxed with density functional theory in a plane-wave PAW code, using RPBE, a GGA functional, with spin. DFT starts from a learned potential's guess (PET-MAD or PET-OMat) where that lies near the starting structure, and from the starting structure too where the guess goes far. A few collinear magnetic orders are tried wherever a moment survives, and the relaxation keeps the starting symmetry unless such an order lowers it. All this is at 0 K, for perfectly ordered crystals, without zero-point energy, spin–orbit coupling, a Hubbard U or long-range dispersion forces."}, "structure": {"origin_choice": 2, "cell": {"a": 9.555}, "sites": [["Ni", "8a", 0.125, 0.125, 0.125], ["Ni", "16d", 0.5, 0.5, 0.5], ["S", "32e", 0.2588, 0.2588, 0.2588]], "relaxed_in": "RPBE", "starting_structure": "a measured one from the Crystallography Open Database", "before_relaxation": {"space_group": "Fd-3m", "origin_choice": 2, "cell": {"a": 9.457}, "sites": [["Ni", "8a", 0.125, 0.125, 0.125], ["Ni", "16d", 0.5, 0.5, 0.5], ["S", "32e", 0.26, 0.26, 0.26]]}}, "values": {"volume_Å3_per_atom": 15.58, "density_g_per_cm3": 4.63, "formation_energy_eV_per_atom": -0.278, "band_gap_eV": 0.0, "magnetic_order": "none"}, "measured": ["Measured at an unlisted temperature: a = 9.457 Å (Arkiv for Mineralogi och Geologi 24, 1, 1947; COD 9009863). Cells that old were often given in kX units, and so may be 0.2% too short. The relaxed volume is 3.1% larger. In the measured cell, the relaxed fractional coordinates put every atom within 0.02 Å of its measured place."], "notes_on_the_results": {"notes": ["Relaxed Ni₃S₄: space group Fd-3m, 14 atoms in the primitive cell, 15.58 Å³ per atom, 4.63 g/cm³", "Neighbours: Ni1 has 4 S at 2.21 Å [NiS₄ tetrahedron]. Ni2 has 6 S at 2.31 Å [NiS₆ octahedron, angles 86 to 94°]. S has 4 Ni (1 at 2.21 and 3 at 2.31 Å). The shortest Ni–Ni distance is 3.38 Å.", "Formation energy: −0.278 eV per atom, from ferromagnetic fcc Ni (space group Fm-3m) and orthorhombic S₈ (space group Fddd).", "Magnetism: no moments. No lower state came from starting with parallel or opposed spins.", "Band gap (RPBE): none, so it is a metal. The density of states at the Fermi level, averaged over about 0.1 eV, is 0.66 per eV per atom."]}, "run_times": {"this_calculation": ["RPBE single point, 11 runs (14 atoms): from 5 s (6×6×6 k-mesh, light settings) to 22 s (6×6×6 k-mesh, spin-polarised, light settings) on 4 vCPUs (AMD EPYC), summing to 1.9 min.", "RPBE single point, 3 runs (28 atoms, 108 k-points, spin-polarised, light settings): 18 to 21 s each on 16 vCPUs (AMD EPYC), summing to 60 s.", "RPBE relaxation (14 atoms, 6×6×6 k-mesh, 5 steps): 7 s on 4 vCPUs (AMD EPYC).", "RPBE single point with band energies (14 atoms, 6×6×6 k-mesh, bands at 45 k-points): 9 s on 4 vCPUs (AMD EPYC).", "Together these used 25 vCPU-minutes."]}}